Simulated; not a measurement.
{"material": "monolayer MoS₂ on In(101)", "family": "contacts to monolayer semiconductors", "design": {"channel": "MoS2", "contact": "In", "face": null}, "system": "monolayer MoS₂ on In(101)", "channel": "MoS₂", "contact": "In", "contact_structure": "body-centred tetragonal", "contact_face": "(101)", "method": "One unstrained sheet on a slab of the contact, relaxed in r²SCAN+rVV10 by our DFT code, with 0.1 eV of Gaussian smearing, from a structure that the learned potential PET-MAD had chosen and relaxed. The free sheet's HSE06 band edges, with spin–orbit shifts from r²SCAN in VASP, are placed by the electrostatic potential at the sheet's innermost atoms. The values are the cells' weighted mean.", "check_against_measurements": {"summary": "Against published spectra of 18 monolayers on clean conductors (such as those of Bruix et al.), hole barriers were 0.20 eV off (root mean square, and 0.64 at worst), and the change from one channel to another 0.13 eV off, while three monolayer transistors' electron barriers (Xing et al. and Liu et al.) were 0.16 to 0.63 eV under the calculated ones. The change from one contact to another is much less sure: in those spectra it was 0.23 eV off, no better than predicting no change (0.20), and in devices, mostly of thicker flakes that were calculated as one sheet, it was 0.34 eV off against 0.42, a gain that rests on one laboratory's series, with only 5 of 14 large calculated changes measured at half their size or more. One more measured contact gave no result, as its relaxation didn't settle. A later comparison, with one spectrum each of MoSSe, WSSe, PtTe₂, phosphorene, arsenene and PbI₂ (such as that of Sakano et al.), was worse: their hole barriers were 0.38 eV off (0.73 for phosphorene), and a change of channel 0.41 eV, against 0.73 for predicting none. Beyond those, only the dichalcogenides of Mo and W, PtSe₂, InSe and GaSe were compared. The other properties, the metallic compounds and most of the other contacts weren't.", "properties": {"electron barrier": {"bar": "missed, with an error of 0.23 eV in a change of contact in spectra, against 0.20 for predicting no change, though it met the bar in devices and, over all the spectra, for a change of channel", "least_change_taken_as_resolved": "0.45 eV"}, "hole barrier": {"bar": "missed, with an error of 0.23 eV in a change of contact in spectra, against 0.20 for predicting no change, though it met the bar in devices and, over all the spectra, for a change of channel", "least_change_taken_as_resolved": "0.45 eV"}}, "failed": {"a barrier's change between two contacts, against spectra": "an error in a change of 0.23 eV, against a bar of 0.40 and 0.20 for predicting no change, though it beat that against devices"}}, "limits": "This is an ideal, clean and static contact to an undoped sheet, unlike a metal that is evaporated straight onto one. The free sheet's edges are moved rigidly, which leaves out the contact's screening of the gap and the mixing of their states. Barriers read from transistors can be far lower. Only pure Fe, Co and Ni have spin, and no charge density wave is looked for. The sheet can shift one thin slab's work function by up to about 0.3 eV.", "definitions": "The electron barrier is the sheet's conduction edge less the Fermi level, and the hole barrier the Fermi level less its valence edge. The spacing is between the two facing planes of atoms. The work of separation parts the two without letting either relax.", "free_sheet": {"structure": "2H", "lattice_A": [3.172, 3.172], "ionisation_energy_eV": 6.305, "electron_affinity_eV": 4.228}, "values": {"electron_barrier_eV": 0.26, "hole_barrier_eV": 1.818, "work_function_of_slab_underside_eV": 3.922, "vacuum_level_change_on_adding_sheet_eV": 0.575, "rigid_work_of_separation_J_per_m2": 0.454, "spacing_between_outer_planes_A": 3.131}, "cells": [{"contact_thickness": "4 planes", "contact_strains": [0.0286, -0.035], "area_A2": 113.3, "weight": 0.5, "values": {"electron_barrier_eV": 0.227, "hole_barrier_eV": 1.85, "work_function_of_slab_underside_eV": 3.821, "vacuum_level_change_on_adding_sheet_eV": 0.641, "rigid_work_of_separation_J_per_m2": 0.499, "spacing_between_outer_planes_A": 3.061}, "largest_force_eV_per_A": 0.017, "structure_from_learned_potential": {"cell_A": [[-3.172, 10.989, 0.0], [-7.931, -8.242, 0.0], [0.0, 0.0, 28.54]], "symbols": ["Mo", "S", "S", "Mo", "S", "S", "Mo", "S", "S", "Mo", "S", "S", "Mo", "S", "S", "Mo", "S", "S", "Mo", "S", "S", "Mo", "S", "S", "Mo", "S", "S", "Mo", "S", "S", "Mo", "S", "S", "Mo", "S", "S", "Mo", "S", "S", "In", "In", "In", "In", "In", "In", "In", "In", "In", "In", "In", "In", "In", "In", "In", "In", "In", "In", "In", "In", "In", "In", "In", "In", "In", "In", "In", "In", "In", "In", "In", "In", "In", "In", "In", "In", "In", "In", "In", "In", "In", "In", "In", "In", "In", "In", "In", "In"], "positions_A": [[-16.162, -4.08, 19.977], [-16.163, -2.248, 21.538], [-16.157, -2.248, 18.422], [-17.746, -1.334, 19.975], [-17.748, 0.501, 21.533], [-17.745, 0.5, 18.423], [-19.334, 1.415, 19.973], [-19.336, 3.246, 21.534], [-19.335, 3.248, 18.422], [-14.575, -1.332, 19.978], [-14.578, 0.503, 21.536], [-14.574, 0.502, 18.421], [-16.16, 1.417, 19.974], [-16.163, 3.248, 21.535], [-16.161, 3.252, 18.42], [-17.749, 4.164, 19.975], [-17.749, 5.993, 21.538], [-17.748, 5.996, 18.423], [-12.99, 1.417, 19.975], [-12.99, 3.248, 21.536], [-12.988, 3.249, 18.42], [-14.574, 4.164, 19.975], [-14.574, 5.995, 21.538], [-14.574, 5.997, 18.422], [-16.162, 6.91, 19.979], [-16.162, 8.742, 21.54], [-16.161, 8.741, 18.424], [-9.82, 1.415, 19.974], [-9.819, 3.245, 21.536], [-9.817, 3.246, 18.422], [-11.404, 4.161, 19.974], [-11.402, 5.994, 21.535], [-11.399, 5.993, 18.421], [-12.989, 6.908, 19.975], [-12.988, 8.741, 21.535], [-12.989, 8.741, 18.422], [-14.578, 9.656, 19.977], [-14.578, 11.49, 21.537], [-14.578, 11.488, 18.421], [0.058, -0.143, 15.162], [-1.62, 5.436, 15.165], [-2.374, 2.138, 15.135], [-3.186, -1.195, 15.144], [-4.031, -4.393, 15.134], [-3.978, 7.686, 15.131], [-4.703, 4.463, 15.108], [-5.427, 1.127, 15.155], [-6.376, -2.063, 15.199], [-7.198, -5.222, 15.138], [-7.796, 3.43, 15.125], [-8.642, 0.332, 15.185], [-0.465, 1.612, 12.379], [-2.052, 7.107, 12.379], [-2.845, 3.902, 12.379], [-3.638, 0.696, 12.379], [-4.431, -2.509, 12.379], [-4.431, 9.396, 12.379], [-5.224, 6.191, 12.379], [-6.017, 2.986, 12.379], [-6.81, -0.219, 12.379], [-7.603, -3.424, 12.379], [-8.396, 5.275, 12.379], [-9.189, 2.07, 12.379], [-8.862, -5.017, 9.726], [-10.448, 0.477, 9.726], [-3.31, 5.514, 9.726], [-4.103, 2.309, 9.726], [-4.896, -0.896, 9.726], [-1.724, 0.019, 9.726], [-5.689, 7.803, 9.726], [-6.482, 4.598, 9.726], [-7.275, 1.393, 9.726], [-8.068, -1.812, 9.726], [-5.689, -4.102, 9.726], [-9.655, 3.682, 9.726], [-9.327, -3.405, 7.0], [-10.913, 2.09, 7.0], [-3.776, 7.126, 7.0], [-4.569, 3.921, 7.0], [-5.362, 0.716, 7.0], [-2.189, 1.632, 7.0], [-2.982, -1.574, 7.0], [-6.948, 6.21, 7.0], [-7.741, 3.005, 7.0], [-8.534, -0.2, 7.0], [-6.155, -2.489, 7.0], [-6.948, -5.694, 7.0]]}, "structure_after_dft": {"cell_A": [[-3.172, 10.989, 0.0], [-7.931, -8.242, 0.0], [0.0, 0.0, 28.54]], "symbols": ["Mo", "S", "S", "Mo", "S", "S", "Mo", "S", "S", "Mo", "S", "S", "Mo", "S", "S", "Mo", "S", "S", "Mo", "S", "S", "Mo", "S", "S", "Mo", "S", "S", "Mo", "S", "S", "Mo", "S", "S", "Mo", "S", "S", "Mo", "S", "S", "In", "In", "In", "In", "In", "In", "In", "In", "In", "In", "In", "In", "In", "In", "In", "In", "In", "In", "In", "In", "In", "In", "In", "In", "In", "In", "In", "In", "In", "In", "In", "In", "In", "In", "In", "In", "In", "In", "In", "In", "In", "In", "In", "In", "In", "In", "In", "In"], "positions_A": [[-16.158, -4.078, 19.884], [-16.159, -2.247, 21.44], [-16.157, -2.247, 18.319], [-17.744, -1.332, 19.883], [-17.744, 0.501, 21.439], [-17.744, 0.501, 18.326], [-19.332, 1.418, 19.885], [-19.331, 3.251, 21.439], [-19.332, 3.25, 18.324], [-14.573, -1.33, 19.886], [-14.572, 0.503, 21.44], [-14.573, 0.503, 18.32], [-16.158, 1.418, 19.884], [-16.157, 3.251, 21.439], [-16.158, 3.253, 18.323], [-17.743, 4.167, 19.884], [-17.744, 5.997, 21.441], [-17.744, 5.998, 18.32], [-12.988, 1.419, 19.881], [-12.986, 3.251, 21.437], [-12.987, 3.251, 18.315], [-14.571, 4.168, 19.881], [-14.571, 5.998, 21.44], [-14.571, 6.0, 18.317], [-16.157, 6.914, 19.886], [-16.16, 8.745, 21.442], [-16.16, 8.745, 18.319], [-9.816, 1.418, 19.882], [-9.815, 3.249, 21.438], [-9.814, 3.248, 18.316], [-11.4, 4.165, 19.879], [-11.4, 5.995, 21.438], [-11.398, 5.997, 18.318], [-12.986, 6.914, 19.883], [-12.987, 8.745, 21.44], [-12.988, 8.745, 18.323], [-14.576, 9.661, 19.886], [-14.574, 11.493, 21.439], [-14.576, 11.491, 18.318], [0.076, -0.26, 15.279], [-1.533, 5.276, 15.247], [-2.323, 2.051, 15.281], [-3.145, -1.222, 15.279], [-3.928, -4.428, 15.238], [-3.928, 7.547, 15.246], [-4.683, 4.352, 15.23], [-5.454, 1.092, 15.251], [-6.303, -2.114, 15.269], [-7.085, -5.314, 15.268], [-7.808, 3.372, 15.262], [-8.647, 0.208, 15.253], [-0.465, 1.612, 12.466], [-2.052, 7.107, 12.466], [-2.845, 3.902, 12.466], [-3.638, 0.696, 12.466], [-4.431, -2.509, 12.466], [-4.431, 9.396, 12.466], [-5.224, 6.191, 12.466], [-6.017, 2.986, 12.466], [-6.81, -0.219, 12.466], [-7.603, -3.424, 12.466], [-8.396, 5.275, 12.466], [-9.189, 2.07, 12.466], [-8.862, -5.017, 9.805], [-10.448, 0.477, 9.805], [-3.31, 5.514, 9.805], [-4.103, 2.309, 9.805], [-4.896, -0.896, 9.805], [-1.724, 0.019, 9.805], [-5.689, 7.803, 9.805], [-6.482, 4.598, 9.805], [-7.275, 1.393, 9.805], [-8.068, -1.812, 9.805], [-5.689, -4.102, 9.805], [-9.655, 3.682, 9.805], [-9.327, -3.405, 7.057], [-10.913, 2.09, 7.057], [-3.776, 7.126, 7.057], [-4.569, 3.921, 7.057], [-5.362, 0.716, 7.057], [-2.189, 1.632, 7.057], [-2.982, -1.574, 7.057], [-6.948, 6.21, 7.057], [-7.741, 3.005, 7.057], [-8.534, -0.2, 7.057], [-6.155, -2.489, 7.057], [-6.948, -5.694, 7.057]]}}, {"contact_thickness": "5 planes", "contact_strains": [0.0286, -0.035], "area_A2": 113.3, "weight": 0.5, "values": {"electron_barrier_eV": 0.292, "hole_barrier_eV": 1.785, "work_function_of_slab_underside_eV": 4.023, "vacuum_level_change_on_adding_sheet_eV": 0.509, "rigid_work_of_separation_J_per_m2": 0.408, "spacing_between_outer_planes_A": 3.201}, "largest_force_eV_per_A": 0.023, "structure_from_learned_potential": {"cell_A": [[-3.172, 10.989, 0.0], [-7.931, -8.242, 0.0], [0.0, 0.0, 31.294]], "symbols": ["Mo", "S", "S", "Mo", "S", "S", "Mo", "S", "S", "Mo", "S", "S", "Mo", "S", "S", "Mo", "S", "S", "Mo", "S", "S", "Mo", "S", "S", "Mo", "S", "S", "Mo", "S", "S", "Mo", "S", "S", "Mo", "S", "S", "Mo", "S", "S", "In", "In", "In", "In", "In", "In", "In", "In", "In", "In", "In", "In", "In", "In", "In", "In", "In", "In", "In", "In", "In", "In", "In", "In", "In", "In", "In", "In", "In", "In", "In", "In", "In", "In", "In", "In", "In", "In", "In", "In", "In", "In", "In", "In", "In", "In", "In", "In", "In", "In", "In", "In", "In", "In", "In", "In", "In", "In", "In", "In"], "positions_A": [[-16.162, -4.074, 22.731], [-16.162, -2.241, 24.292], [-16.156, -2.242, 21.177], [-17.745, -1.328, 22.728], [-17.748, 0.507, 24.286], [-17.744, 0.506, 21.175], [-19.334, 1.42, 22.725], [-19.335, 3.251, 24.286], [-19.334, 3.254, 21.175], [-14.574, -1.326, 22.733], [-14.577, 0.509, 24.29], [-14.573, 0.508, 21.175], [-16.159, 1.423, 22.727], [-16.162, 3.254, 24.287], [-16.16, 3.258, 21.174], [-17.748, 4.17, 22.728], [-17.749, 5.999, 24.292], [-17.747, 6.002, 21.177], [-12.989, 1.423, 22.729], [-12.99, 3.254, 24.29], [-12.988, 3.255, 21.174], [-14.574, 4.17, 22.728], [-14.573, 6.0, 24.291], [-14.574, 6.002, 21.176], [-16.161, 6.916, 22.733], [-16.161, 8.748, 24.294], [-16.161, 8.747, 21.178], [-9.82, 1.421, 22.727], [-9.819, 3.25, 24.29], [-9.816, 3.252, 21.176], [-11.403, 4.167, 22.728], [-11.402, 6.0, 24.288], [-11.398, 5.999, 21.175], [-12.988, 6.914, 22.728], [-12.987, 8.747, 24.288], [-12.988, 8.746, 21.175], [-14.577, 9.662, 22.731], [-14.577, 11.495, 24.29], [-14.578, 11.494, 21.175], [0.053, -0.165, 17.906], [-1.616, 5.41, 17.908], [-2.373, 2.115, 17.88], [-3.186, -1.209, 17.889], [-4.03, -4.41, 17.881], [-3.981, 7.66, 17.877], [-4.702, 4.44, 17.854], [-5.432, 1.115, 17.9], [-6.373, -2.077, 17.939], [-7.197, -5.24, 17.886], [-7.802, 3.414, 17.872], [-8.649, 0.311, 17.922], [-0.465, 1.612, 15.114], [-2.052, 7.107, 15.114], [-2.845, 3.902, 15.114], [-3.638, 0.696, 15.114], [-4.431, -2.509, 15.114], [-4.431, 9.396, 15.114], [-5.224, 6.191, 15.114], [-6.017, 2.986, 15.114], [-6.81, -0.219, 15.114], [-7.603, -3.424, 15.114], [-8.396, 5.275, 15.114], [-9.189, 2.07, 15.114], [-8.862, -5.017, 12.419], [-10.448, 0.477, 12.419], [-3.31, 5.514, 12.419], [-4.103, 2.309, 12.419], [-4.896, -0.896, 12.419], [-1.724, 0.019, 12.419], [-5.689, 7.803, 12.419], [-6.482, 4.598, 12.419], [-7.275, 1.393, 12.419], [-8.068, -1.812, 12.419], [-5.689, -4.102, 12.419], [-9.655, 3.682, 12.419], [-9.327, -3.405, 9.743], [-10.913, 2.09, 9.743], [-3.776, 7.126, 9.743], [-4.569, 3.921, 9.743], [-5.362, 0.716, 9.743], [-2.189, 1.632, 9.743], [-2.982, -1.574, 9.743], [-6.948, 6.21, 9.743], [-7.741, 3.005, 9.743], [-8.534, -0.2, 9.743], [-6.155, -2.489, 9.743], [-6.948, -5.694, 9.743], [-1.862, 6.449, 7.0], [-0.276, 0.955, 7.0], [-4.241, 8.739, 7.0], [-5.034, 5.533, 7.0], [-5.827, 2.328, 7.0], [-2.655, 3.244, 7.0], [-3.448, 0.039, 7.0], [-4.241, -3.166, 7.0], [-8.206, 4.618, 7.0], [-8.999, 1.412, 7.0], [-6.62, -0.877, 7.0], [-7.413, -4.082, 7.0]]}, "structure_after_dft": {"cell_A": [[-3.172, 10.989, 0.0], [-7.931, -8.242, 0.0], [0.0, 0.0, 31.294]], "symbols": ["Mo", "S", "S", "Mo", "S", "S", "Mo", "S", "S", "Mo", "S", "S", "Mo", "S", "S", "Mo", "S", "S", "Mo", "S", "S", "Mo", "S", "S", "Mo", "S", "S", "Mo", "S", "S", "Mo", "S", "S", "Mo", "S", "S", "Mo", "S", "S", "In", "In", "In", "In", "In", "In", "In", "In", "In", "In", "In", "In", "In", "In", "In", "In", "In", "In", "In", "In", "In", "In", "In", "In", "In", "In", "In", "In", "In", "In", "In", "In", "In", "In", "In", "In", "In", "In", "In", "In", "In", "In", "In", "In", "In", "In", "In", "In", "In", "In", "In", "In", "In", "In", "In", "In", "In", "In", "In", "In"], "positions_A": [[-16.159, -4.073, 22.776], [-16.16, -2.241, 24.331], [-16.158, -2.242, 21.212], [-17.744, -1.326, 22.774], [-17.746, 0.507, 24.328], [-17.745, 0.507, 21.213], [-19.332, 1.422, 22.773], [-19.333, 3.254, 24.328], [-19.333, 3.255, 21.214], [-14.574, -1.325, 22.776], [-14.574, 0.509, 24.33], [-14.574, 0.507, 21.211], [-16.16, 1.423, 22.773], [-16.159, 3.256, 24.328], [-16.159, 3.258, 21.212], [-17.745, 4.172, 22.774], [-17.746, 6.002, 24.332], [-17.745, 6.003, 21.212], [-12.989, 1.424, 22.772], [-12.988, 3.255, 24.328], [-12.988, 3.256, 21.208], [-14.572, 4.173, 22.772], [-14.572, 6.002, 24.33], [-14.573, 6.004, 21.21], [-16.159, 6.919, 22.777], [-16.16, 8.75, 24.332], [-16.161, 8.749, 21.212], [-9.818, 1.423, 22.773], [-9.816, 3.253, 24.329], [-9.815, 3.253, 21.21], [-11.401, 4.169, 22.771], [-11.401, 6.001, 24.328], [-11.399, 6.001, 21.21], [-12.987, 6.917, 22.773], [-12.987, 8.749, 24.329], [-12.989, 8.749, 21.214], [-14.576, 9.665, 22.775], [-14.576, 11.497, 24.329], [-14.577, 11.496, 21.211], [0.045, -0.122, 18.026], [-1.568, 5.397, 18.022], [-2.35, 2.175, 18.015], [-3.146, -1.067, 18.02], [-3.96, -4.285, 17.999], [-3.946, 7.676, 18.003], [-4.72, 4.476, 17.986], [-5.484, 1.242, 18.016], [-6.317, -1.973, 17.996], [-7.123, -5.172, 18.018], [-7.866, 3.51, 17.992], [-8.673, 0.335, 18.027], [-0.465, 1.612, 15.21], [-2.052, 7.107, 15.21], [-2.845, 3.902, 15.21], [-3.638, 0.696, 15.21], [-4.431, -2.509, 15.21], [-4.431, 9.396, 15.21], [-5.224, 6.191, 15.21], [-6.017, 2.986, 15.21], [-6.81, -0.219, 15.21], [-7.603, -3.424, 15.21], [-8.396, 5.275, 15.21], [-9.189, 2.07, 15.21], [-8.862, -5.017, 12.416], [-10.448, 0.477, 12.416], [-3.31, 5.514, 12.416], [-4.103, 2.309, 12.416], [-4.896, -0.896, 12.416], [-1.724, 0.019, 12.416], [-5.689, 7.803, 12.416], [-6.482, 4.598, 12.416], [-7.275, 1.393, 12.416], [-8.068, -1.812, 12.416], [-5.689, -4.102, 12.416], [-9.655, 3.682, 12.416], [-9.327, -3.405, 9.603], [-10.913, 2.09, 9.603], [-3.776, 7.126, 9.603], [-4.569, 3.921, 9.603], [-5.362, 0.716, 9.603], [-2.189, 1.632, 9.603], [-2.982, -1.574, 9.603], [-6.948, 6.21, 9.603], [-7.741, 3.005, 9.603], [-8.534, -0.2, 9.603], [-6.155, -2.489, 9.603], [-6.948, -5.694, 9.603], [-1.862, 6.449, 6.808], [-0.276, 0.955, 6.808], [-4.241, 8.739, 6.808], [-5.034, 5.533, 6.808], [-5.827, 2.328, 6.808], [-2.655, 3.244, 6.808], [-3.448, 0.039, 6.808], [-4.241, -3.166, 6.808], [-8.206, 4.618, 6.808], [-8.999, 1.412, 6.808], [-6.62, -0.877, 6.808], [-7.413, -4.082, 6.808]]}}], "notes_on_the_results": {"notes": ["in the slab's own method the sheet's conduction edge lies at +0.09 eV from the Fermi level, so with 0.1 eV of smearing electrons enter that band and hold the Fermi level there; the electron barrier uses HSE06's edge with its spin–orbit shift, which lies at +0.17 eV from that one"]}, "run_times": ["starting structure from the learned potential PET-MAD, 2 runs (87 to 99 atoms): 34 to 37 s each on 16 vCPUs (Intel Xeon).", "r²SCAN+rVV10 relaxation in our DFT code (87 atoms): 1,033 s on 16 vCPUs (AMD EPYC).", "r²SCAN+rVV10 single point in our DFT code, 2 runs (87 to 99 atoms): 116 to 164 s each on 60 vCPUs (AMD EPYC).", "r²SCAN+rVV10 single points on the whole and its two parts in our DFT code (87 atoms): 214 s on 16 vCPUs (AMD EPYC).", "r²SCAN+rVV10 relaxation in our DFT code (99 atoms): 316 s on 60 vCPUs (AMD EPYC).", "r²SCAN+rVV10 single points on the whole and its two parts in our DFT code (99 atoms): 88 s on 60 vCPUs (AMD EPYC)."]}